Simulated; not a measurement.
{"formula": "NaNiHP2O7", "space_group": "P-1", "property": "Bader charges", "method": {"name": "r²SCAN+U (U = 2.4 eV on Ni), with Bader's analysis of the density", "program": "our DFT code", "known_error": "In our tests on over 100 crystals, our DFT code's and VASP's mean charges of an element differed by 0.01 e in the median, and by about 0.3 e at most, in perchlorates, where our DFT code's match a calculation with all the electrons."}, "notes": ["Sites are numbered by element in the order of the structure's list, and are given only where an element's atoms differ by 0.05 e or more.", "A Bader charge is not an oxidation state: in a salt it's usually smaller, and in an alloy it also counts how the atoms share the space.", "Our own script averages the atoms' charges, and gives any maximum of the density on a bond between two like atoms of a non-metal or metalloid to those atoms.", "The remaining notes are on the crystal's structure and ground state.", "In our tests on oxides of divalent Mn or Ni, the gap in r²SCAN with a U was mostly too narrow, by up to 1.8 eV.", "r²SCAN+U can choose the wrong magnetic order, or give one to a crystal that really has none."], "values": {"mean_charges_e": {"Na": 0.9, "Ni": 1.45, "H": 0.66, "P": 3.88, "O": -1.54}, "charges_of_unlike_sites_e": {"O1": -1.54, "O2": -1.54, "O3": -1.62, "O4": -1.48, "O5": -1.52, "O6": -1.53, "O7": -1.54}, "mean_basin_volumes_Å3": {"Na": 8.7, "Ni": 9.0, "H": 1.1, "P": 2.8, "O": 14.6}}, "structure": {"cell": {"a": 6.455, "b": 6.508, "c": 6.585, "alpha": 67.04, "beta": 84.05, "gamma": 87.74}, "sites": [["Na", "2i", 0.1609, 0.3144, 0.2393], ["Ni", "2i", 0.3569, 0.7134, 0.3902], ["H", "2i", 0.2165, 0.5734, 0.8002], ["P", "2i", 0.1396, 0.2602, 0.7196], ["P", "2i", 0.3809, 0.8364, 0.8661], ["O", "2i", 0.04, 0.7631, 0.3993], ["O", "2i", 0.0912, 0.3815, 0.8745], ["O", "2i", 0.2067, 0.0132, 0.8749], ["O", "2i", 0.301, 0.7232, 0.7168], ["O", "2i", 0.33, 0.3634, 0.5523], ["O", "2i", 0.3835, 0.6664, 0.0988], ["O", "2i", 0.4185, 0.0454, 0.2478]], "relaxed_in": "r²SCAN+U (U = 2.4 eV on Ni)", "starting_structure": "a calculated one from the Alexandria database"}, "ground_state": {"method": "r²SCAN+U", "program": "our DFT code", "energy_above_hull_meV_per_atom": 0, "magnetic_order": "antiferromagnetic"}, "run_times": {"this_property": ["Our DFT code, r²SCAN+U single point with Bader charges (48 atoms, 90 k-points, spin-polarised): 85 s on 16 vCPUs (AMD EPYC)."]}}